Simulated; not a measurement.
{"formula": "Rb6H2ICl3", "space_group": "C2/m", "property": "spin–orbit splittings at the band edges", "method": {"name": "r²SCAN with spin–orbit coupling", "program": "dft", "known_error": "In our tests on 11 semiconductors with no atom heavier than tellurium, r²SCAN's split-off energies were typically 5% under the measured ones (in Carrier and Wei, arXiv:cond-mat/0403409), while its gaps are usually too narrow, and its spin splittings have had only one test against measurement (Sakano et al., arXiv:1205.3005)."}, "notes": ["The bands, and so the gap, were made self-consistent with spin–orbit coupling, with no atom moved.", "The crystal has an inversion, which with time reversal keeps every level twofold, so no band's spins are split.", "Coordinates of k are in the reciprocal axes of the conventional cell.", "The remaining notes are on the crystal's structure and ground state.", "The gap in r²SCAN+rVV10 is typically 20 to 30% too narrow, by our tests."], "values": {"r²SCAN_gap_without_the_coupling_eV": 3.85, "r²SCAN_gap_with_the_coupling_eV": 3.85, "valence_top_at": "near k = (0.81, 0.4, 0.13)", "conduction_bottom_at": "zone-boundary point k = (1, 0, −0.5)", "valence_spin_splitting_meV": 0, "valence_spin_splitting_coefficient_α_eV_Å": 0, "conduction_spin_splitting_meV": 0, "conduction_spin_splitting_coefficient_α_eV_Å": 0}, "structure": {"cell": {"a": 20.168, "b": 4.656, "c": 9.337, "beta": 103.39}, "sites": [["Rb", "4i", 0.1712, 0, 0.5752], ["Rb", "4i", 0.1763, 0, 0.099], ["Rb", "4i", 0.491, 0, 0.7221], ["H", "4i", 0.3273, 0, 0.6566], ["I", "2a", 0, 0, 0], ["Cl", "2c", 0, 0, 0.5], ["Cl", "4i", 0.3385, 0, 0.172]], "relaxed_in": "r²SCAN+rVV10", "starting_structure": "a calculated one from the Alexandria database"}, "ground_state": {"method": "r²SCAN+rVV10", "program": "dft", "energy_above_hull_meV_per_atom": 45, "magnetic_order": "none"}, "notes_on_the_results": {"notes": ["Without the coupling, neither edge is a threefold level that lies clear of the other bands, so no split-off energy is given."]}, "run_times": {"this_property": ["r²SCAN single point, 2 runs (12 atoms): 10 s (24 k-points) and 24 s (96 k-points) on 4 vCPUs (Intel Xeon).", "r²SCAN single point with band energies (12 atoms, 24 k-points, bands at 76 k-points): 14 s on 16 vCPUs (Intel Xeon).", "r²SCAN single point with band energies (12 atoms, 24 k-points, bands at 32 k-points): 31 s on 4 vCPUs (Intel Xeon).", "r²SCAN+SOC single point with band energies (12 atoms, 24 k-points, with a search for the band edges over many further k-points): 21 s on 16 vCPUs (Intel Xeon).", "Together these used 14 vCPU-minutes."]}}